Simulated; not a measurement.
{"formula": "Mn4Zn5Ga2", "space_group": "P2/m", "property": "Bader charges", "method": {"name": "r²SCAN, with Bader's analysis of the density", "program": "our DFT code", "known_error": "In our tests on over 100 crystals, our DFT code's and VASP's mean charges of an element differed by 0.01 e in the median, and by about 0.3 e at most, in perchlorates, where our DFT code's match a calculation with all the electrons."}, "notes": ["A Bader charge is not an oxidation state: in a salt it's usually smaller, and in an alloy it also counts how the atoms share the space.", "Our own script averages the atoms' charges, and gives any maximum of the density on a bond between two like atoms of a non-metal or metalloid to those atoms.", "Electrons between the atoms, as in an electride, count as an atom's unless the density has a maximum there.", "The remaining notes are on the crystal's structure and ground state.", "r²SCAN can give a metal moments that are too large, or that the real one lacks, and can choose the wrong order.", "r²SCAN's large moments on Mn made several metals' volumes over 5% too large in our tests."], "structure": {"cell": {"a": 6.699, "b": 2.786, "c": 8.657, "beta": 95.5}, "sites": [["Mn", "2m", 0.2136, 0, 0.559], ["Mn", "2m", 0.3331, 0, 0.1071], ["Zn", "1b", 0, 0.5, 0], ["Zn", "2n", 0.0545, 0.5, 0.2972], ["Zn", "2n", 0.3102, 0.5, 0.8409], ["Ga", "2n", 0.435, 0.5, 0.3594]], "relaxed_in": "r²SCAN", "starting_structure": "a calculated one from the Alexandria database"}, "values": {"mean_charges_e": {"Mn": 0.43, "Zn": -0.2, "Ga": -0.38}, "mean_basin_volumes_Å3": {"Mn": 13.2, "Zn": 15.3, "Ga": 15.9}}, "ground_state": {"method": "r²SCAN", "program": "our DFT code", "energy_above_hull_meV_per_atom": 64, "magnetic_order": "antiferromagnetic"}, "run_times": {"this_property": ["Our DFT code, r²SCAN single point with Bader charges (22 atoms, 300 k-points, spin-polarised): 1.8 min on 16 vCPUs (Intel Xeon)."]}}